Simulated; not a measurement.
{"formula": "K2PbCu2Br6", "space_group": "C2/m", "property": "electric field gradients and quadrupole couplings", "method": {"name": "r²SCAN+rVV10", "program": "dft", "known_error": "In our tests on 74 crystals, 83 quadrupole couplings of various elements lay typically 10% from the measured ones, and within 25% four times in five, though small ones can be far off."}, "notes": ["The gradients are for atoms at rest. Vzz is the tensor's principal value of largest size. A coupling is the size of eQVzz/h, for the isotope's tabulated quadrupole moment Q (Stone, IAEA, INDC(NDS)-0833, 2021). A site's number counts its element's sites in the structure's order.", "Spin–orbit coupling is left out, which can move the gradients at and beside Pb. In our tests it moved some heavy elements' by next to nothing, and Bi's in Bi₂Se₃ by over half.", "We haven't compared a gradient at Pb with measurement, so the known error doesn't cover it.", "The remaining notes are on the crystal's structure and ground state.", "r²SCAN binds monovalent Cu in halides too weakly against divalent Cu and the metal, by 0.3 to 0.5 eV for each Cu atom in our tests against measurement. So it makes the real CuCl, CuBr and CuI unstable, and halides with less Cu too stable.", "r²SCAN+rVV10 puts Cu's and Ag's filled d levels too high, so such a compound's gap is typically 1 to 2 eV too narrow, and can close.", "With spin–orbit coupling a gap in r²SCAN+rVV10 is usually too narrow, so it needn't be nearer the real one than the gap without."], "structure": {"cell": {"a": 13.268, "b": 7.785, "c": 7.823, "beta": 119.98}, "sites": [["K", "4i", 0.2354, 0, 0.7031], ["Pb", "2a", 0, 0, 0], ["Cu", "4i", 0.4591, 0, 0.3124], ["Br", "4i", 0.2543, 0, 0.1311], ["Br", "8j", 0.0677, 0.2526, 0.3303]], "relaxed_in": "r²SCAN+rVV10", "starting_structure": "a calculated one from the Alexandria database"}, "values": {"sites": {"K": {"Vzz_1e21_V_per_m2": -0.74, "asymmetry": 0.38, "isotope": "39K", "quadrupole_coupling_size_MHz": 1.08, "highest_NQR_line_MHz": 0.554}, "Pb": {"Vzz_1e21_V_per_m2": -6.81, "asymmetry": 0.53}, "Cu": {"Vzz_1e21_V_per_m2": 9.55, "asymmetry": 0.04, "Vzz_axis": "towards a neighbouring Cu", "isotope": "63Cu", "quadrupole_coupling_size_MHz": 50.8, "highest_NQR_line_MHz": 25.4}, "Br1": {"Vzz_1e21_V_per_m2": 24.3, "asymmetry": 0.14, "isotope": "79Br", "quadrupole_coupling_size_MHz": 181, "highest_NQR_line_MHz": 90.9}, "Br2": {"Vzz_1e21_V_per_m2": 16.2, "asymmetry": 0.62, "isotope": "79Br", "quadrupole_coupling_size_MHz": 121, "highest_NQR_line_MHz": 64.2}}}, "ground_state": {"method": "r²SCAN+rVV10", "program": "dft", "energy_above_hull_meV_per_atom": 68, "magnetic_order": "none"}, "notes_on_the_results": {"notes": ["By Löwdin's projections, Cu's d orbitals hold 9.87 electrons, and dxy + dx²−y² − (dxz + dyz)/2 − dz² is +0.02, with z along the axis of Vzz. These counts move charge from anions to cations, so they compare only between sites with like neighbours, and to about 0.03 electron. A positive imbalance makes Vzz more positive, but uneven p orbitals, which aren't counted, often outweigh it."]}, "run_times": {"this_property": ["r²SCAN+rVV10 single point with electric field gradients (11 atoms, 5×5×5 k-mesh): 18 s on 16 vCPUs (Intel Xeon).", "r²SCAN+rVV10 single point (11 atoms, 5×5×5 k-mesh): 15 s on 16 vCPUs (Intel Xeon).", "Together these used 8.8 vCPU-minutes."]}}